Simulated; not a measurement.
{"series": "Capture at the levels of N_Ge–Si_Ge in germanium", "what_changes": "the charge", "about": "These values are gathered from the members' own records, and the series may have further members that aren't given here. A pair of members is compared in the methods that have both. The methods disagree on it if two put it in opposite orders, each by more than any stated margin, and it's otherwise too close to tell if one is within that margin. Signs are counted likewise. A percentage is null where the mean size is within the margin. Agreement between methods doesn't show that they're right.", "quantities": [{"quantity": "the level above the valence band, in eV", "methods_and_checks": ["DFT, in supercells of 120 to 224 sites, with the screened hybrid HSE06, r²SCAN with 1/ε∞ of exact exchange (DD-r²SCAN), the middle-range hybrid HISS and plain r²SCAN. Each has its own band edges and its own curves, along the line between the two charges' minima. A small v is a vacancy. HSE06's levels passed their lab check, missing 55 measured ones, mostly in Si, Ge and GaN, by 0.13 eV on average (10% of the gap), while HISS's and r²SCAN's failed it. HSE06's differences within a host missed by 0.14 eV, nearly their own mean size, its only three in oxides were about 0.4 eV too shallow, and no gate oxide or silicon nitride was checked."], "members": [{"member": "(+1/0)", "note": "Its own record has further notes. It's outside the gap in DD-r²SCAN and r²SCAN.", "HSE06": 0.12, "DD-r²SCAN": -0.01, "HISS": 0.11, "r²SCAN": -0.09}, {"member": "(0/-1)", "note": "Its own record has further notes.", "HSE06": 0.3, "DD-r²SCAN": 0.28, "HISS": 0.53, "r²SCAN": 0.13}], "agreement": {"margin": 0.03, "all methods": {"on_each_member's_sign": {"agree": 1, "disagree": 1}, "on_each_pair's_order": {"agree": 1, "disagree": 0}}, "DD-r²SCAN against HSE06": {"on_each_member's_sign": {"agree": 1, "disagree": 0, "too_close_to_tell": 1}, "on_each_pair's_order": {"agree": 1, "disagree": 0}, "mean_difference": -0.075, "mean_absolute_difference_as_percent_of_the_mean_size": 35.7, "mean_absolute_difference_in_changes_between_members_as_percent_of_their_mean_size": 61.1}, "HISS against HSE06": {"on_each_member's_sign": {"agree": 2, "disagree": 0}, "on_each_pair's_order": {"agree": 1, "disagree": 0}, "mean_difference": 0.11, "mean_absolute_difference_as_percent_of_the_mean_size": 57.1, "mean_absolute_difference_in_changes_between_members_as_percent_of_their_mean_size": 133.3}, "r²SCAN against HSE06": {"on_each_member's_sign": {"agree": 1, "disagree": 1}, "on_each_pair's_order": {"agree": 1, "disagree": 0}, "mean_difference": -0.19, "mean_absolute_difference_as_percent_of_the_mean_size": 90.5, "mean_absolute_difference_in_changes_between_members_as_percent_of_their_mean_size": 22.2}}}, {"quantity": "the mean of the two charges' relaxation energies, in eV", "methods_and_checks": ["DFT, in supercells of 120 to 224 sites, with the screened hybrid HSE06, r²SCAN with 1/ε∞ of exact exchange (DD-r²SCAN), the middle-range hybrid HISS and plain r²SCAN. Each has its own band edges and its own curves, along the line between the two charges' minima. A small v is a vacancy. These missed their lab check: 20 in HSE06, mostly in GaN, were too large by 0.17 eV on average (53% of their mean), as an offset and not a factor, though changes within a host were good to 28%."], "members": [{"member": "(+1/0)", "note": "Its own record has further notes.", "HSE06": 0.27, "DD-r²SCAN": 0.24, "HISS": 0.38, "r²SCAN": 0.18}, {"member": "(0/-1)", "note": "Its own record has further notes. r²SCAN's rests on an extended curve.", "HSE06": 0.31, "DD-r²SCAN": 0.28, "HISS": 0.35, "r²SCAN": 0.23}], "agreement": {"margin": 0.03, "all methods": {"on_each_member's_sign": {"agree": 2, "disagree": 0}, "on_each_pair's_order": {"agree": 0, "disagree": 0, "too_close_to_tell": 1}}, "DD-r²SCAN against HSE06": {"on_each_member's_sign": {"agree": 2, "disagree": 0}, "on_each_pair's_order": {"agree": 1, "disagree": 0}, "mean_difference": -0.03, "mean_absolute_difference_as_percent_of_the_mean_size": 10.3, "mean_absolute_difference_in_changes_between_members_as_percent_of_their_mean_size": 0.0}, "HISS against HSE06": {"on_each_member's_sign": {"agree": 2, "disagree": 0}, "on_each_pair's_order": {"agree": 0, "disagree": 0, "too_close_to_tell": 1}, "mean_difference": 0.075, "mean_absolute_difference_as_percent_of_the_mean_size": 25.9, "mean_absolute_difference_in_changes_between_members_as_percent_of_their_mean_size": 175.0}, "r²SCAN against HSE06": {"on_each_member's_sign": {"agree": 2, "disagree": 0}, "on_each_pair's_order": {"agree": 1, "disagree": 0}, "mean_difference": -0.085, "mean_absolute_difference_as_percent_of_the_mean_size": 29.3, "mean_absolute_difference_in_changes_between_members_as_percent_of_their_mean_size": 25.0}}}, {"quantity": "the classical barrier to capturing a hole, in eV, where the level is in the gap and the curves give one under 2.5", "methods_and_checks": ["DFT, in supercells of 120 to 224 sites, with the screened hybrid HSE06, r²SCAN with 1/ε∞ of exact exchange (DD-r²SCAN), the middle-range hybrid HISS and plain r²SCAN. Each has its own band edges and its own curves, along the line between the two charges' minima. A small v is a vacancy. These missed their lab check: half of 16 in HSE06 were 0.12 to 2.3 eV where the measured activation energy is under 0.09, so a high one doesn't show that the real capture is slow."], "members": [{"member": "(+1/0)", "note": "Its own record has further notes.", "HSE06": 0.09, "HISS": 0.11}, {"member": "(0/-1)", "note": "Its own record has further notes. HSE06's, DD-r²SCAN's and HISS's rest on an extended curve.", "HSE06": 0.0, "DD-r²SCAN": 0.0, "HISS": 0.02, "r²SCAN": 0.02}], "agreement": {"margin": 0.03, "all methods": {"on_each_member's_sign": {"agree": 1, "disagree": 0, "too_close_to_tell": 1}, "on_each_pair's_order": {"agree": 1, "disagree": 0}}, "HISS against HSE06": {"on_each_member's_sign": {"agree": 1, "disagree": 0, "too_close_to_tell": 1}, "on_each_pair's_order": {"agree": 1, "disagree": 0}, "mean_difference": 0.02, "mean_absolute_difference_as_percent_of_the_mean_size": 44.4, "mean_absolute_difference_in_changes_between_members_as_percent_of_their_mean_size": 0.0}}}]}